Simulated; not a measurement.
{"formula": "SnIrS", "space_group": "P2_1/c", "property": "refractive index and optical absorption", "method": {"name": "r²SCAN by independent particles, moved to HSE06's gap, without excitons, local fields, phonons or spin–orbit coupling", "program": "dft", "known_error": "In our tests on 54 crystals with direct gaps over 1.2 eV, it missed the refractive index measured below the gap by 3% on average, while Abbe numbers were about a quarter too high, and absorption near the edge was often only half the measured."}, "notes": ["If p, d or f levels of Ir form a band edge, spin–orbit coupling mixes them, which can shrink the spread between polarisations.", "The onsets share the error of HSE06's gap. In our tests on nine compounds of Pd, Pt or Ir without moments, none an oxide, fluoride or chloride, HSE06 missed the measured gap by 0.3 eV on average, either way.", "Coordinates of k are in the reciprocal axes of the conventional cell."], "caution": "Some of these results are doubtful; see the notes after them.", "structure": {"cell": {"a": 6.211, "b": 6.248, "c": 6.449, "beta": 114.25}, "sites": [["Sn", "4e", 0.1676, 0.1368, 0.3192], ["Ir", "4e", 0.2527, 0.5135, 0.2148], ["S", "4e", 0.3457, 0.6226, 0.6179]], "relaxed_in": "r²SCAN", "starting_structure": "a guess, made by putting other elements into a known structure and scaling its cell"}, "values": {"refractive_index_at_long_wavelengths": 3.95, "electronic_permittivity": 15.6, "refractive_index_at_589_nm": 4.48, "refractive_index_at_589_nm_by_polarisation": {"along b": 4.33, "at 10° from a": 4.49, "nearly perpendicular to the ab plane": 4.65}, "birefringence_at_long_wavelengths": 0.205, "birefringence_at_589_nm": 0.318, "abbe_number": null, "onset_of_direct_absorption_at_1_per_μm_eV": 1.3, "onset_above_band_gap_eV": 0.55, "onset_of_direct_absorption_at_10_per_μm_eV": 1.56, "direct_absorption_at_589_nm_per_μm": 27, "efficiency_of_an_ideal_solar_cell_0.5_μm_thick_by_direct_absorption_percent": 15.1}, "ground_state": {"method": "r²SCAN", "program": "dft", "energy_above_hull_meV_per_atom": 110, "magnetic_order": "none"}, "notes_on_the_results": {"notes": ["Every transition is moved up by 0.38 eV, which makes the least direct gap 1.30 eV, as in HSE06. The band gap in HSE06 is 0.75 eV, and without phonons nothing is absorbed between the two.", "The transition across r²SCAN's least direct gap, at the zone-boundary point k = (0, 0.5, 0.5), is allowed: its Kane energy 2|p|²/m is 1.40 eV, as a mean over polarisations. Several states lie at each end, and the Kane energy is summed over those at one end.", "Some polarisation reaches 1 per μm at 1.30 eV, and at 1.41 eV all of them do, a spread of 0.11 eV. The first polarisation lies along b and the last nearly perpendicular to the bc plane, 90° apart.", "Up to 8 eV, the mean ε₂, smoothed, has peaks of 17 at 3.3 eV and 17 at 4.0 eV.", "Light of 589 nm lies above the direct gap, so the index there is the real part of a complex one, which we haven't tested and which can change fast with the wavelength. The mean index doesn't rise from 656 nm to 486, where it is 4.48 and 4.03, so it has no Abbe number.", "Sunlight (AM1.5G) offers 57.7 mA/cm² above the band gap of 0.75 eV, of which a film 500 nm thick on a mirror, with no reflection at its front, absorbs 35.7 by direct transitions. With only the radiative loss of a perfect absorber with that gap, a film's efficiency would be 15.1%. With so indirect a gap a real film also absorbs with a phonon's help, as silicon does, and could be far more efficient.", "Spin–orbit coupling, which is left out, narrows the least direct gap by 0.17 eV, and may move the onsets by as much.", "The remaining notes are on the crystal's structure and ground state.", "The crystal lies 110 meV per atom above another structure of this formula, one from our own calculations in space group P2_1/c too but with its atoms arranged differently.", "In r²SCAN, a gap as narrow as this crystal's is often half the real one, or less."]}, "run_times": {"this_property": ["HSE06 single point with band energies (12 atoms, 72 k-points, bands at 5 k-points): 40 s on 16 vCPUs (AMD EPYC).", "HSE06 single point (12 atoms, 72 k-points): 80 s on 16 vCPUs (AMD EPYC).", "r²SCAN single point with independent-particle optics, 2 runs (12 atoms, 150 k-points): 23 s (1 k-point for the optics, 38 empty bands) and 12 min (65 empty bands) on 4 vCPUs (AMD EPYC).", "Together these used 83 vCPU-minutes."]}}